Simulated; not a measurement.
{"formula": "ZrCoSb", "space_group": "F-43m", "property": "sound speeds, the Debye temperature, and rough estimates of the thermal conductivity", "method": {"name": "Christoffel's equation for sound, starting from the crystal as relaxed in r²SCAN+rVV10", "program": "dft", "run_in": "r²SCAN+rVV10", "by_quantity": ["Debye temperature, longitudinal speed of sound, transverse speed of sound: r²SCAN+rVV10, from the elastic constants"], "in_general": "The elastic constants, from strained cells in the ground state's own method, give the speeds and the Debye temperature. Cahill's model gives the conductivity of a glass, and Slack's formula a rough one for the crystal, with no scattering calculated and the anharmonicity guessed from Poisson's ratio. In our test on 51 measured crystals, with r²SCAN's elastic constants, Slack's was typically off by a factor of 2.6, either way. The ground state's own program gives the stresses. Our own scripts fit the elastic constants to them, and apply the published formulas."}, "values": {"longitudinal_sound_speed_of_a_polycrystal_in_km/s": 5.73, "shear_sound_speed_of_a_polycrystal_in_km/s": 3.29, "Debye_mean_of_the_sound_speeds_in_km/s": 3.64, "highest_sound_speed_in_any_direction_in_km/s": 6.07, "lowest_sound_speed_in_any_direction_in_km/s": 3.02, "acoustic_impedance_of_a_polycrystal_in_MRayl": 46.8, "Debye_temperature_from_the_elastic_constants_in_K": 410, "least_lattice_thermal_conductivity_at_300_K_by_Cahill's_model_in_W/(m_K)": 0.87, "lattice_thermal_conductivity_at_300_K_by_Slack's_formula_in_W/(m_K)": 36.5}, "structure": {"cell": {"a": 6.047}, "sites": [["Zr", "4a", 0, 0, 0], ["Co", "4c", 0.25, 0.25, 0.25], ["Sb", "4b", 0.5, 0.5, 0.5]], "relaxed_in": "r²SCAN+rVV10", "starting_structure": "a calculated one from the Open Quantum Materials Database"}, "notes_on_the_results": {"notes": ["Sound, from the elastic constants by the DFT code's r²SCAN+rVV10: in a polycrystal 5.73 km/s lengthwise and 3.29 in shear, from a bulk modulus of 150 GPa, a shear modulus of 88.2 GPa and a density of 8.17 g/cm³. Its acoustic impedance is 46.8 MRayl.", "The three waves' speeds in km/s are 6.07, 3.02 and 3.02 along a. Over all directions they range from 3.02 to 6.07.", "Debye temperature: 410 K, from a mean speed of 3.64 km/s, which is over the single crystal's directions and weights the slowest waves most.", "Cahill's model gives 0.87 W/(m K) at 300 K for the conductivity that its lattice would have as a glass, which is roughly the least that it could have.", "Slack's formula gives 37 W/(m K) at 300 K, for 3 atoms in the primitive cell and a Grüneisen parameter of 1.52, which is only guessed from Poisson's ratio, 0.25. No scattering of phonons was calculated."]}, "run_times": {"this_calculation": ["r²SCAN+rVV10 relaxation in a fixed cell for the elastic constants, 2 runs (3 atoms, 7×7×7 k-mesh): 11 s (3 steps) and 12 s (4 steps) on 4 vCPUs (Intel Xeon)."]}}